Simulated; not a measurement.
{"formula": "ScSe2", "space_group": "C2/m", "property": "Bader charges", "method": {"name": "r²SCAN, with Bader's analysis of the density", "program": "our DFT code", "known_error": "In our tests on over 100 crystals, our DFT code's and VASP's mean charges of an element differed by 0.01 e in the median, and by about 0.3 e at most, in perchlorates, where our DFT code's match a calculation with all the electrons."}, "notes": ["Sites are numbered by element in the order of the structure's list, and are given only where an element's atoms differ by 0.05 e or more.", "A Bader charge is not an oxidation state: in a salt it's usually smaller, and in an alloy it also counts how the atoms share the space.", "Our own script averages the atoms' charges, and gives any maximum of the density on a bond between two like atoms of a non-metal or metalloid to those atoms.", "The remaining notes are on the crystal's structure and ground state.", "The gap in r²SCAN is typically 20 to 30% too narrow, by our tests."], "values": {"mean_charges_e": {"Sc": 1.79, "Se": -0.9}, "charges_of_unlike_sites_e": {"Se1": -1.17, "Se2": -0.62}, "mean_basin_volumes_Å3": {"Sc": 11.2, "Se": 29.1}}, "structure": {"cell": {"a": 9.176, "b": 4.151, "c": 7.324, "beta": 95.02}, "sites": [["Sc", "4i", 0.1823, 0, 0.2171], ["Se", "4i", 0.1299, 0, 0.8503], ["Se", "4i", 0.3815, 0, 0.548]], "relaxed_in": "r²SCAN", "starting_structure": "a calculated one from the Alexandria database"}, "ground_state": {"method": "r²SCAN", "program": "our DFT code", "energy_above_hull_meV_per_atom": 98, "magnetic_order": "none"}, "notes_on_the_results": {"notes": ["The remaining notes are on the crystal's structure and ground state.", "Another structure of this formula, one from Alexandria in space group C2/m too but with its atoms arranged differently, lies 40 meV per atom below the crystal."]}, "run_times": {"this_property": ["Our DFT code, r²SCAN single point with Bader charges (6 atoms, 288 k-points): 14 s on 4 vCPUs (AMD EPYC)."]}}